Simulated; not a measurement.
{"compound": "Mo(C9H14Si)2", "formula": "C18H28MoSi2", "g_per_mol": 396.5, "ligands_with_charges_guessed_from_their_bond_lengths": {"C9H14Si": "C[Si](C)(C)c1ccccc1, bound by 6 C in the start"}, "crystal": "This packing is hypothetical. The start is the measured structure of Cr(C9H14Si)2 (at 100 K, Braunschweig and Kupfer, 2006, doi:10.1107/S1600536806049154; COD 2211547), with its Cr replaced by Mo. A real crystal of the compound, if there is one, may pack or join in another way, which would probably make it less volatile. As it's used here, it's in P2_12_12_1 and is made of molecules, with 4 C18H28MoSi2 in a primitive cell.", "method": "Plane-wave PAW DFT in VASP 6.6.1, at 520 eV, without spin–orbit coupling. rev-vdW-DF2 relaxed the crystal, with its cell and in its starting symmetry unless a mode at Γ proved clearly unstable, and the free molecule. r²SCAN-D4, r²SCAN+rVV10 and, in all but the dearest crystals, PBE0-D4 are single points on those structures. The compound is taken to stay this crystal and to evaporate whole: melting, other crystal forms, the loss of a ligand and decomposition weren't calculated, so a value doesn't show that it can be sublimed. Each molecule is in a cube that keeps it over 9 Å from its images, with a dipole correction. The crystal's k-mesh is 3×1×1 for its energies, in a primitive cell of 6.4×17.2×16.9 Å, and repeats over at least 10.5 Å for its relaxation. PBE0's exact exchange is cut off at 7 Å in both phases. No larger or smaller molecule was tried in the vapour. Its vibrations weren't calculated, so it has no vapour pressure, and the crystal's stability is untested.", "known_errors": ["In a check against measurements, rev-vdW-DF2 met our marks for enthalpies and temperatures, but missed our mark for changes between like compounds. They're mostly halides, carbonyls, cyclopentadienyls and β-diketonates, with no amide or alkoxide. Some vibrations, single points and gases' shapes were redone after its first scores.", "On 69 measured crystals the enthalpy's mean error was 13% in rev-vdW-DF2, 13% in r²SCAN-D4, 19% in r²SCAN+rVV10 and 11% in PBE0-D4, with biases of +8%, +3%, +17% and +3%. Part of that is the measurements', as two of one compound differ by 13% on average, in the 39 that have several. In rev-vdW-DF2 the change between 92 like pairs was off by 14 kJ/mol (81% of its mean size), with the right sign in 40 of the 53 changes of 10 kJ/mol or more.", "On 29, the kelvins at which a measured pressure is reached were off by 8%, 12%, 8% and 12%, in that order of methods, and the pressures by a mean 1.0, 1.6, 1.0 and 1.7 powers of ten. For the 16 metal-organics, hypothetical packings included, log10 of the calculated pressure over the measured one averaged +1.2, +1.9, +0.1 and +2.4, and 9 M(acac)3's entropies of sublimation were 12 to 20% too high, which r²SCAN+rVV10's high enthalpies offset.", "Hypothetical packings were off by 24% in 25 enthalpies and 15% in 6 temperatures, in rev-vdW-DF2. The worst temperature, ZrBr4's, was off by -44%.", "A second DFT program, our DFT code, repeated 44 early crystals' static energies on the same structures. It differed by a mean 1.5% in r²SCAN+rVV10, but was always lower in rev-vdW-DF2: by 4 to 7% for compounds with carbon, and by up to 18% for halides.", "In small crystals, 680 eV (six tested) or finer grids (five) moved the static energies by 0.6% at most. Another 3 Å on the least vacuum and the mesh's least repeat (eleven) moved them by up to 0.3%, or 2% in SbI3. A larger cell for the vibrations moved six crystals' entropies by up to 1.6%, and their lowest optical modes by up to 7%, but in 39 whose first cell had forces of over 0.04 eV/Å it moved the entropy by up to 6%, and in 17 of those a low mode by 10 to 58%. ", "For a random 30 early molecules of over 35 atoms, a longer search of the gas's shapes, from another seed, gained at most 0.6 kJ/mol (0.3% of the static energy). "], "spin": {"net_unpaired_electrons": "0", "about": "The lowest that was found in r²SCAN, for the molecule in its starting shape. It's held in both phases, with the crystal's molecules parallel.", "others_in_kJ_per_mol_above_it": {"2": 151}}, "sublimation": [{"change": "Mo(C9H14Si)2, crystal → Mo(C9H14Si)2, gas", "static_energy_kJ_per_mol": {"rev-vdW-DF2": 127.5, "r²SCAN-D4": 114.1, "r²SCAN+rVV10": 131.0, "PBE0-D4": 112.9, "range": "18.1 kJ/mol, 15% of their mean size"}, "enthalpy_at_298_K_kJ_per_mol_guessed_as_2RT_less": {"rev-vdW-DF2": 122.5, "r²SCAN-D4": 109.1, "r²SCAN+rVV10": 126.1, "PBE0-D4": 108.0, "range": "18.1 kJ/mol, 16% of their mean size"}}], "parts_of_the_first_static_energy_kJ_per_mol": {"parting_the_rigid_molecules_in_rev-vdW-DF2": 132.5, "their_relaxing_in_the_gas_in_rev-vdW-DF2": -5.0, "the_D4_term_of_r²SCAN-D4": 80.9, "the_D4_term_of_PBE0-D4": 131.0}, "in_rev-vdW-DF2": {"mean_bonds_Å": {"relaxed_crystal": {"Mo–C": 2.288}, "gas": {"Mo–C": 2.282}}, "crystal": {"density_g_per_cm3": 1.426, "short_contacts_between_molecules_Å": {"C···H": 2.56, "C···C": 3.4, "H···H": 2.3}, "space_group": "P2_12_12_1", "hall_symbol": "P 2ac 2ab", "cell_Å_and_degrees": [6.351, 16.884, 17.227, 90.0, 90.0, 90.0], "fractional_sites": "Mo 0.5523 0.3686 0.3425; Si 0.5574 0.4551 0.5458; Si 0.5542 0.2735 0.1476; C 0.4156 0.5482 0.5156; C 0.4631 0.4263 0.6456; C 0.8487 0.4744 0.5482; C 0.2688 0.2452 0.1559; C 0.6149 0.2981 0.0433; C 0.7201 0.1872 0.1791; C 0.4239 0.2446 0.3684; C 0.6772 0.4929 0.3153; C 0.2623 0.3003 0.3853; C 0.6242 0.2521 0.4046; C 0.4790 0.4838 0.2779; C 0.8412 0.4373 0.3007; C 0.3023 0.3635 0.4379; C 0.6624 0.3152 0.4574; C 0.4439 0.4188 0.2268; C 0.8055 0.3729 0.2490; C 0.5026 0.3723 0.4752; C 0.6062 0.3618 0.2113; H 0.4292 0.5931 0.5619; H 0.2465 0.5377 0.5056; H 0.4836 0.5732 0.4621; H 0.5139 0.4706 0.6888; H 0.5271 0.3684 0.6638; H 0.2897 0.4228 0.6477; H 0.8851 0.5218 0.5901; H 0.9043 0.4930 0.4903; H 0.9386 0.4214 0.5657; H 0.2359 0.1915 0.1216; H 0.1636 0.2921 0.1341; H 0.2271 0.2332 0.2168; H 0.6008 0.2448 0.0067; H 0.7765 0.3210 0.0367; H 0.5057 0.3432 0.0202; H 0.7014 0.1380 0.1374; H 0.6727 0.1659 0.2369; H 0.8888 0.2016 0.1814; H 0.3944 0.1958 0.3280; H 0.7044 0.5426 0.3548; H 0.1069 0.2949 0.3582; H 0.7493 0.2096 0.3921; H 0.3520 0.5259 0.2890; H 0.9949 0.4439 0.3288; H 0.1763 0.4061 0.4496; H 0.8182 0.3198 0.4840; H 0.2888 0.4124 0.1998; H 0.9325 0.3301 0.2395"}, "gas": {"Mo(C9H14Si)2": {"search": "The learned potential OrbMol-v2 relaxed 24 shaken starts, with any groups turned, and no other isomer tried. DFT relaxed the shape that it has in the crystal's start, and the potential's lowest. The second ended lower, by 1.6 kJ/mol. One ring was then turned halfway to its next atom and it was relaxed again, which gained under 0.3 kJ/mol, if anything.", "ligand_atoms_at_bonding_distance": "Mo has 12 C", "dipole_D": 0.18, "structure_Å": "Mo -0.410 -0.265 0.506; Si -0.839 -1.638 -2.955; Si 2.029 2.407 1.486; C -0.758 -3.441 -2.419; C -2.050 -1.475 -4.390; C 0.860 -1.048 -3.512; C 0.761 3.443 2.416; C 3.692 2.536 2.362; C 2.212 3.034 -0.280; C -2.270 1.033 0.728; C 0.569 -2.132 1.371; C -2.686 -0.325 0.622; C -1.472 1.594 -0.305; C 0.195 -1.285 2.453; C 1.428 -1.623 0.359; C -2.279 -1.109 -0.491; C -1.046 0.799 -1.402; C 0.655 0.058 2.497; C 1.863 -0.271 0.394; C -1.429 -0.580 -1.517; C 1.476 0.610 1.459; H -0.364 -4.066 -3.237; H -1.754 -3.834 -2.159; H -0.105 -3.574 -1.543; H -1.736 -2.084 -5.253; H -2.126 -0.428 -4.725; H -3.059 -1.803 -4.094; H 1.231 -1.674 -4.340; H 1.593 -1.097 -2.692; H 0.832 -0.008 -3.875; H 1.046 4.507 2.395; H 0.689 3.145 3.475; H -0.242 3.350 1.971; H 4.459 1.936 1.846; H 3.623 2.168 3.398; H 4.049 3.579 2.398; H 2.513 4.094 -0.281; H 1.267 2.946 -0.839; H 2.982 2.474 -0.834; H -2.585 1.642 1.579; H 0.224 -3.168 1.335; H -3.307 -0.770 1.404; H -1.147 2.637 -0.234; H -0.458 -1.664 3.244; H 1.723 -2.264 -0.476; H -2.578 -2.160 -0.526; H -0.397 1.249 -2.159; H 0.318 0.699 3.317; H 2.488 0.103 -0.423"}}}, "run_times": ["r²SCAN single point on a molecule, to choose its spin, in VASP, 2 runs (49 atoms): 98 to 119 s each on 16 vCPUs (AMD EPYC, Intel Xeon).", "rev-vdW-DF2 relaxation of a crystal and its cell in VASP (196 atoms): 4,621 s on 16 vCPUs (AMD EPYC).", "single points on a crystal, up to r²SCAN+rVV10, in VASP (196 atoms): 1,521 s on 16 vCPUs (AMD EPYC).", "single points on a crystal, up to PBE0, in VASP (196 atoms): 5,575 s on 16 vCPUs (AMD EPYC).", "rev-vdW-DF2 single point on a molecule in its crystal's shape, in VASP (49 atoms): 164 s on 16 vCPUs (AMD EPYC).", "a search of a molecule's shapes, with the learned potential OrbMol-v2 (49 atoms): 199 s on 8 vCPUs (AMD EPYC).", "rev-vdW-DF2 relaxation of a molecule in VASP, 3 runs (49 atoms): 1,881 to 2,517 s each on 16 vCPUs (AMD EPYC, Intel Xeon).", "single points on a molecule, up to r²SCAN+rVV10, in VASP (49 atoms): 563 s on 16 vCPUs (AMD EPYC).", "single points on a molecule, up to PBE0, in VASP (49 atoms): 537 s on 16 vCPUs (AMD EPYC)."]}